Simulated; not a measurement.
{"formula": "KSr2InBr6", "space_group": "R3", "property": "relaxed structure and formation energy", "method": {"name": "r²SCAN+rVV10", "program": "dft"}, "notes": ["A learned potential took the relaxation's first steps, and DFT finished it. No distortion of lower symmetry was looked for, except any that an order of spins or orbitals brings, so the crystal may be unstable against one.", "The hull is built from a list of measured and predicted phases of these elements, in the same method. Most of those were relaxed by a learned potential and then loosely by DFT, which in a few left the potential's cell as it was.", "A label such as Sr1 counts that element's sites, in the structure's order.", "The formation energy is relative to bcc K, fcc Sr (ferromagnetic in r²SCAN+rVV10, unlike the real metal; the moments lower that metal by about 8 meV per Sr atom), fcc In and solid Br₂.", "Our list of phases has no other structure of this formula, so none was compared.", "The gap of a halide in r²SCAN+rVV10 is typically 25 to 35% too narrow, by our tests."], "structure": {"cell": {"a": 8.076, "c": 20.028}, "sites": [["K", "3a", 0, 0, 0], ["Sr", "3a", 0, 0, 0.2152], ["Sr", "3a", 0, 0, 0.7138], ["In", "3a", 0, 0, 0.4992], ["Br", "9b", 0.0614, 0.3593, 0.2833], ["Br", "9b", 0.0676, 0.7143, 0.7863]], "relaxed_in": "r²SCAN+rVV10", "before_relaxation": {"source": "a calculated one from the Alexandria database", "space_group": "R3", "cell": {"a": 8.138, "c": 20.912}, "sites": [["K", "3a", 0, 0, 0], ["Sr", "3a", 0, 0, 0.21], ["Sr", "3a", 0, 0, 0.7105], ["In", "3a", 0, 0, 0.5029], ["Br", "9b", 0.0628, 0.3541, 0.2824], ["Br", "9b", 0.0653, 0.7139, 0.7836]]}}, "values": {"formation_energy_eV_per_atom": -1.947, "energy_above_hull_meV_per_atom": 69, "cohesive_energy_eV_per_atom": 3.58, "band_gap_eV": 3.72, "gap_is_direct": true, "least_direct_gap_eV": 3.72, "density_g_per_cm3": 3.56, "volume_Å3_per_atom": 37.71, "magnetic_order": "none", "dimensions_of_bonding": 3, "is_polar": true, "nearest_neighbours_Å": {"Sr–Br": 3.0, "K–Br": 3.25, "In–Br": 3.29}, "neighbours": {"K": "6 Br (3 at 3.25 and 3 at 3.36 Å) [KBr₆ octahedron, angles 75 to 111°]", "Sr1": "6 Br (3 at 3.02 and 3 at 3.04 Å) [SrBr₆ octahedron, angles 85 to 101°]", "Sr2": "6 Br (3 at 3.00 and 3 at 3.05 Å) [SrBr₆ octahedron, angles 84 to 99°]", "In": "6 Br (3 at 3.29 and 3 at 3.33 Å)", "Br1": "2 Sr at 3.02 and 3.05 Å, 1 K at 3.25 Å and 1 In at 3.33 Å", "Br2": "2 Sr at 3.00 and 3.04 Å, 1 In at 3.29 Å and 1 K at 3.36 Å"}, "lowest_mixture_of_other_formulas": [{"formula": "KSr2Br5", "space_group": "P2_1/c", "share_of_atoms": 0.8, "formation_energy_eV_per_atom": -2.334, "structure_is_from": "the Materials Project"}, {"formula": "InBr", "space_group": "Cmcm", "share_of_atoms": 0.2, "formation_energy_eV_per_atom": -0.741, "structure_is_from": "the Materials Project"}], "energy_above_that_mixture_meV_per_atom": 69}, "notes_on_the_results": {"notes": ["Through its 6 Br, Sr1 shares edges with 3 In, and corners with 6 Sr (Sr–Br–Sr 141 to 144°). Through its 6 Br, Sr2 shares a face with 1 In, and corners with 6 Sr (Sr–Br–Sr 141 to 144°) and 3 In. Through its 6 Br, In shares a face with 1 Sr, edges with 3 Sr, and corners with 3 Sr. That count leaves out K.", "No moments survive from a start with parallel spins.", "The band gap is direct, at the zone-boundary point k = (0, 0, 1.5). Here k is in the reciprocal axes of the conventional cell."], "on_the_method": {"known_error": "On compounds with a large volume per atom in our tests, it missed measured formation enthalpies by 0.06 eV per atom and volumes by 1.7% on average. Its competing phases and elements may have used any of our builds. Put on one zero, their energies agreed within 0.13 meV per atom in nine of ten, but about one magnetic run in fifty ended in another state."}}, "run_times": {"relaxation_and_ground_state": ["The learned potential PET-MAD, first guess at the structure, which DFT may not use (10 atoms): 12 s on 4 vCPUs (Intel Xeon).", "r²SCAN+rVV10 single point (10 atoms, 3×3×3 k-mesh, spin-polarised): 8 s on 4 vCPUs (AMD EPYC).", "r²SCAN+rVV10 relaxation (10 atoms, 3×3×3 k-mesh, 6 steps): 20 s on 4 vCPUs (AMD EPYC).", "r²SCAN+rVV10 relaxation (10 atoms, 5×5×5 k-mesh, 2 steps): 4 s on 16 vCPUs (AMD EPYC).", "r²SCAN+rVV10 single point with band energies (10 atoms, 3×3×3 k-mesh, bands at 43 k-points): 11 s on 16 vCPUs (AMD EPYC).", "r²SCAN+rVV10 single point with band energies (10 atoms, 3×3×3 k-mesh, bands at 26 k-points): 17 s on 4 vCPUs (AMD EPYC).", "Together these used 7.8 vCPU-minutes."]}}